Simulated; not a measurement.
{"formula": "Na2MnFeO4", "space_group": "P2/m", "property": "band gap", "method": {"name": "HSE06, without phonons or spin–orbit coupling", "program": "dft", "known_error": "In our tests on 44 magnetic insulators of 3d metals, HSE06 missed the measured gap, mostly an edge of absorption, by 0.7 eV on average, and was usually too wide."}, "notes": ["Whether the gap is direct is judged in the zone of the magnetic cell, which is twice as large as the crystal's primitive cell and folds its bands.", "HSE06 can hold up moments and open a false gap in a compound that is really a metal, as many with one d electron or a mixed valence are.", "The remaining notes are on the crystal's structure and ground state.", "r²SCAN+U can choose the wrong magnetic order, or give one to a crystal that really has none."], "caution": "The crystal's structure or ground state is in some doubt; see the notes after the results.", "values": {"band_gap_eV": 1.81, "gap_type": "direct", "least_direct_gap_eV": 1.81, "sizes_of_the_largest_moments_within_atomic_spheres_μB": {"Fe": 3.99, "Mn": 3.36, "O": 0.2}}, "structure": {"cell": {"a": 5.146, "b": 3.095, "c": 5.549, "beta": 106.58}, "sites": [["Na", "1a", 0, 0, 0], ["Na", "1e", 0.5, 0.5, 0], ["Mn", "1f", 0, 0.5, 0.5], ["Fe", "1g", 0.5, 0, 0.5], ["O", "2m", 0.2434, 0, 0.7074], ["O", "2n", 0.2536, 0.5, 0.3035]], "relaxed_in": "r²SCAN+U (U = 1.7 eV on Mn and 2.5 eV on Fe)", "starting_structure": "a calculated one from the Alexandria database"}, "ground_state": {"method": "r²SCAN+U", "program": "dft", "energy_above_hull_meV_per_atom": 25, "band_gap_eV": 0.51, "magnetic_order": "antiferromagnetic", "kind_of_order_is_decided_in_this_method": false}, "notes_on_the_results": {"notes": ["The remaining notes are on the crystal's structure and ground state.", "The magnetic order is undecided, since the lowest states are too close to rank with confidence.", "The gap depends on the order: in r²SCAN+U and on the same k-points, another state, with a net moment of 1.0 μB per formula unit, has a gap that is 0.24 eV narrower."]}, "run_times": {"this_property": ["HSE06 single point with band energies (16 atoms, 40 k-points, bands at 5 k-points, spin-polarised): 57 s on 16 vCPUs (Intel Xeon)."]}}